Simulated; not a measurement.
{"formula": "ScTaNi2Sn2", "space_group": "Pmn2_1", "property": "Bader charges", "method": {"name": "r²SCAN, with Bader's analysis of the density", "program": "our DFT code", "known_error": "In our tests on over 100 crystals, our DFT code's and VASP's mean charges of an element differed by 0.01 e in the median, and by about 0.3 e at most, in perchlorates, where our DFT code's match a calculation with all the electrons."}, "notes": ["Sites are numbered by element in the order of the structure's list, and are given only where an element's atoms differ by 0.05 e or more.", "A Bader charge is not an oxidation state: in a salt it's usually smaller, and in an alloy it also counts how the atoms share the space.", "Our own script averages the atoms' charges, and gives any maximum of the density on a bond between two like atoms of a non-metal or metalloid to those atoms.", "The values leave out spin–orbit coupling.", "The remaining notes are on the crystal's structure and ground state.", "In an intermetallic compound, boride, carbide or silicide of a transition metal, the gap in r²SCAN can be too wide as well as too narrow."], "structure": {"cell": {"a": 4.245, "b": 8.533, "c": 6.024}, "sites": [["Sc", "2a", 0, 0.1217, 0], ["Ta", "2a", 0, 0.6261, 0.0132], ["Ni", "2a", 0, 0.3856, 0.2691], ["Ni", "2a", 0, 0.8623, 0.245], ["Sn", "2a", 0, 0.1255, 0.4977], ["Sn", "2a", 0, 0.6264, 0.5161]], "relaxed_in": "r²SCAN", "starting_structure": "a calculated one from the Open Quantum Materials Database"}, "values": {"mean_charges_e": {"Sc": 1.54, "Ta": 1.23, "Ni": -1.1, "Sn": -0.28}, "charges_of_unlike_sites_e": {"Sn1": -0.37, "Sn2": -0.19}, "mean_basin_volumes_Å3": {"Sc": 11.3, "Ta": 16.4, "Ni": 16.9, "Sn": 23.8}}, "ground_state": {"method": "r²SCAN", "program": "our DFT code", "energy_above_hull_meV_per_atom": 0, "magnetic_order": "none"}, "run_times": {"this_property": ["Our DFT code, r²SCAN single point with Bader charges (12 atoms, 180 k-points): 94 s on 4 vCPUs (Intel Xeon)."]}}